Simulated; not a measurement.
{"formula": "C14H12BrClOS", "space_group": "P1", "property": "refractive index and optical absorption", "method": {"name": "r²SCAN+rVV10 by independent particles, moved to HSE06's gap, without excitons, local fields, phonons or spin–orbit coupling", "program": "dft", "known_error": "In our tests on three crystals of molecules or rare-gas atoms the refractive index was 6 to 9% too high, partly because their relaxed cells are denser than the measured ones."}, "notes": ["Local fields, which are strong in a molecule or a molecular ion, would lower the index most along its bonds, and can halve the birefringence, though they hardly changed a carbonate's.", "The onsets rest on HSE06's gap, which is too narrow in such crystals, and leave out excitons, which lower a real edge and so take back much of that error, or reverse it. In our two tests, that gap lay 0.3 and 0.4 eV above the measured edge of absorption.", "Coordinates of k are in the reciprocal axes of the conventional cell.", "The remaining notes are on the crystal's structure and ground state.", "In a crystal of molecules, the gap in r²SCAN+rVV10 was typically 35 to 45% narrower than by G₀W₀ in our tests."], "structure": {"cell": {"a": 9.007, "b": 9.684, "c": 9.858, "alpha": 84.13, "beta": 62.04, "gamma": 62.55}, "sites": [["C", "1a", 0, 0, 0], ["C", "1a", 0.0041, 0.5095, 0.8686], ["C", "1a", 0.0118, 0.5227, 0.0046], ["C", "1a", 0.0281, 0.8116, 0.4277], ["C", "1a", 0.053, 0.8366, 0.5643], ["C", "1a", 0.0663, 0.5371, 0.4108], ["C", "1a", 0.0951, 0.0148, 0.7298], ["C", "1a", 0.1406, 0.035, 0.9828], ["C", "1a", 0.1902, 0.4147, 0.0149], ["C", "1a", 0.2374, 0.0472, 0.7129], ["C", "1a", 0.2627, 0.0558, 0.8399], ["C", "1a", 0.3539, 0.447, 0.907], ["C", "1a", 0.5051, 0.1827, 0.1507], ["C", "1a", 0.5073, 0.1635, 0.2914], ["C", "1a", 0.5663, 0.2842, 0.0598], ["C", "1a", 0.5721, 0.2459, 0.3372], ["C", "1a", 0.6332, 0.365, 0.1056], ["C", "1a", 0.6354, 0.3465, 0.2462], ["C", "1a", 0.6727, 0.656, 0.5689], ["C", "1a", 0.688, 0.7295, 0.9775], ["C", "1a", 0.6919, 0.7409, 0.1153], ["C", "1a", 0.7516, 0.7571, 0.5347], ["C", "1a", 0.7909, 0.4945, 0.5237], ["C", "1a", 0.8438, 0.6126, 0.8546], ["C", "1a", 0.854, 0.6385, 0.1281], ["C", "1a", 0.9487, 0.6989, 0.4553], ["C", "1a", 0.977, 0.9895, 0.8727], ["C", "1a", 0.9878, 0.4351, 0.445], ["H", "1a", 0.0807, 0.3093, 0.4094], ["H", "1a", 0.1247, 0.4183, 0.7723], ["H", "1a", 0.1639, 0.7724, 0.3212], ["H", "1a", 0.1654, 0.4244, 0.1337], ["H", "1a", 0.2196, 0.4911, 0.3489], ["H", "1a", 0.2356, 0.2925, 0.9789], ["H", "1a", 0.329, 0.0646, 0.6005], ["H", "1a", 0.3655, 0.4603, 0.7915], ["H", "1a", 0.3758, 0.078, 0.8275], ["H", "1a", 0.4599, 0.1164, 0.1107], ["H", "1a", 0.4588, 0.0851, 0.3628], ["H", "1a", 0.5195, 0.7035, 0.6312], ["H", "1a", 0.5629, 0.81, 0.9665], ["H", "1a", 0.5682, 0.828, 0.2134], ["H", "1a", 0.6867, 0.4398, 0.0315], ["H", "1a", 0.6882, 0.4077, 0.2829], ["H", "1a", 0.6598, 0.8829, 0.5707], ["H", "1a", 0.7306, 0.4147, 0.5497], ["H", "1a", 0.8396, 0.6004, 0.7486], ["H", "1a", 0.8576, 0.648, 0.235], ["H", "1a", 0.8671, 0.9622, 0.8868], ["H", "1a", 0.9101, 0.9797, 0.1116], ["H", "1a", 0.928, 0.9261, 0.4167], ["H", "1a", 0.9335, 0.8461, 0.6756], ["O", "1a", 0.2361, 0.0087, 0.4257], ["O", "1a", 0.5967, 0.1429, 0.8244], ["S", "1a", 0.0593, 0.0227, 0.5647], ["S", "1a", 0.5919, 0.2895, 0.8678], ["Br", "1a", 0.2821, 0.6586, 0.5557], ["Br", "1a", 0.3279, 0.6408, 0.9785], ["Cl", "1a", 0.1664, 0.0482, 0.1442], ["Cl", "1a", 0.5783, 0.2182, 0.5122]], "relaxed_in": "r²SCAN+rVV10", "starting_structure": "a measured one from the Crystallography Open Database"}, "values": {"refractive_index_at_long_wavelengths": 1.8, "electronic_permittivity": 3.25, "refractive_index_at_589_nm": 1.85, "refractive_index_at_589_nm_by_polarisation": {"at 59° from a": 1.79, "at 31° from b": 1.82, "at 20° from c": 1.93}, "birefringence_at_long_wavelengths": 0.117, "birefringence_at_589_nm": 0.134, "abbe_number": 25, "onset_of_direct_absorption_at_1_per_μm_eV": 4.52, "onset_above_band_gap_eV": 0.04, "onset_of_direct_absorption_at_10_per_μm_eV": 4.55, "direct_absorption_at_589_nm_per_μm": 0, "efficiency_of_an_ideal_solar_cell_0.5_μm_thick_by_direct_absorption_percent": 0.0}, "ground_state": {"method": "r²SCAN+rVV10", "program": "dft", "energy_above_hull_meV_per_atom": 208, "magnetic_order": "none"}, "notes_on_the_results": {"notes": ["Every transition is moved up by 0.85 eV, which makes the least direct gap 4.52 eV, as in HSE06. The band gap in HSE06 is 4.48 eV, and without phonons nothing is absorbed between the two.", "The transition across r²SCAN+rVV10's least direct gap, at the zone-boundary point k = (0, 0, 0.5), is weak: its Kane energy 2|p|²/m is 0.41 eV, as a mean over polarisations. The first transition at that point whose mean Kane energy is 1 eV or more lies 1.12 eV higher. But absorption is strong just above that gap, so the transition across the least direct gap doesn't describe the edge.", "The polarisations' onsets lie close together: their spread, from where one reaches 1 per μm to where all do, is 0.05 eV.", "Up to 12 eV, the mean ε₂, smoothed by 0.1 eV, has a peak of 6.3 at 6.2 eV."]}, "run_times": {"this_property": ["HSE06 single point with band energies (60 atoms, 8 k-points, bands at 5 k-points): 54 s on 32 vCPUs (Intel Xeon).", "r²SCAN+rVV10 single point with independent-particle optics (60 atoms, 3×3×3 k-mesh, 249 bands, k·p interpolation between the k-points): 2.2 min on 16 vCPUs (Intel Xeon).", "r²SCAN+rVV10 single point with independent-particle optics (60 atoms, 3×3×3 k-mesh, 1 k-point for the optics, 94 empty bands): 80 s on 16 vCPUs (Intel Xeon).", "Together these used 85 vCPU-minutes."]}}